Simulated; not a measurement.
{"material": "P4/mmm CoPt(001) on P4/mmm TiAlN₂(001) [rock salt (100)]", "family": "joints between two conductors", "design": {"substrate": "TiAlN2", "film": "CoPt", "fit": 1}, "method": "One abrupt interface between two stoichiometric slabs in vacuum, at 0 K, with the film strained to the substrate. Indices are on the axes of each space group's standard setting. Each crystal was relaxed beforehand in r²SCAN+rVV10 in VASP. The learned potential PET-MAD ranked its faces and endings, and with D3 chose the arrangement, and but for magnetic metals and some other magnets set the film's thinning and inner displacements and each slab's far face, which DFT holds as they are. r²SCAN+rVV10 in our DFT code (PAW, 480 eV, dipole correction) relaxed up to 6 Å on each side of the interface, and the same atoms of each slab alone, for up to three pairs of endings. The values are those of the pair with the highest work of separation less the cost of its two cuts, which is the potential's less what the bare slabs gain in DFT.", "check_against_measurements": {"summary": "The works were compared with published values for 30 pairs. The 6 pairs of solid elements, whose values rest on estimated surface energies, were 0.27 J/m² off (root mean square), but the 24 of a metal on a carbide, nitride or boride, mostly measured as liquid drops and then raised by 28% (the median by which the solid metals' calculated surface energies exceed their liquids' measured surface tensions), were 1.3 J/m² too high on average, and their differences hardly beat predicting none (1.15 against 1.26 J/m²). The work functions of 41 faces, nearly all of elements, were 0.31 eV off, and 0.11 eV too low on average. Works between other compounds, and the distance, are unchecked. About a fifth of the library was added after this comparison: most of its magnets, ordered alloys and semimetals, every crystal of over 24 atoms, and those with Pr, Nd or a noble gas.", "properties": {"work of separation": {"bar": "missed, with an error in a change of 1.18 J/m², against a bar of 0.45 and 1.44 for predicting no change", "least_change_taken_as_resolved": "1.45 J/m²"}, "contact potential": {"bar": "missed, with an error in a change of 0.41 eV, against a bar of 0.30 and 0.82 for predicting no change", "least_change_taken_as_resolved": "0.45 eV"}}}, "warnings": ["Under this face, TiAlN₂'s ordered cell has planes with unlike shares of Al and Ti, where a random alloy's are alike. So its bare levels and the values belong to this ordering and ending, and needn't be the alloy's.", "TiAlN₂ is a small ordered cell, which stands for a crystal whose mixed atoms are usually disordered.", "Nothing tests how far the two crystals would react in time, or whether this interface could be grown. Other faces, endings or oxygen contents can give very different values."], "caution": "Some of these results are doubtful; see the notes after them.", "substrate": {"formula": "TiAlN2", "space_group": "P4/mmm", "lattice_lengths_A": [2.923, 2.923, 4.207], "face": "(001)", "cells_in_the_ending": 1, "outer_planes_before_relaxing": "AlN, TiN at 2.1 Å", "on_the_relaxed_bare_face": "each element's outermost atom lies at a depth of 0.0 Å for N, 0.1 Å for Al and 2.2 Å for Ti", "bare_work_function_eV": 2.6}, "film": {"formula": "CoPt", "space_group": "P4/mmm", "lattice_lengths_A": [2.672, 2.672, 3.711], "face": "(001)", "cells_in_the_ending": 1, "outer_planes_before_relaxing": "Pt, Co at 1.9 Å", "on_the_relaxed_bare_face": "each element's outermost atom lies at a depth of 0.0 Å for Pt and 1.8 Å for Co", "note": "The lattice lengths are the unstrained crystal's, and the bare levels the strained film's.", "bare_work_function_eV": 5.22}, "fit": "5 cells of CoPt(001) on 4 of TiAlN₂(001), with [2-10] along [100], in 34.2 Å² and 88 atoms; the film is strained by −2.1% and −2.1% in the plane and +2.4% along its normal", "values": {"work_of_separation_J_per_m2": 3.53, "shortest_distance_across_A": 2.5, "contact_potential_eV": 2.62}, "standard_errors": {"work_of_separation_J_per_m2": 0.27, "contact_potential_eV": 0.47, "shortest_distance_across_A": 0.19}, "definitions": {"work_of_separation_J_per_m2": "The energy to part the interface into two relaxed slabs, with the film still strained.", "shortest_distance_across_A": "The shortest distance between an atom of the substrate and one of the film.", "contact_potential_eV": "The film's work function less the substrate's, on the bare faces that join.", "standard_errors": "Rough allowances for tied endings, a field in a slab, charge in r²SCAN's bands or a semimetal's gap on the k-mesh. They aren't statistical, and leave out the method's own error."}, "search": ["the learned potential PET-MAD, with D3's dispersion, relaxed 32 placings of 4 pairs of endings, and has a work of separation of 3.49 J/m² for this one", "TiAlN₂ ends, before relaxing and in one cell of its face, in AlN, TiN at 2.1 Å", "CoPt ends, before relaxing and in one cell of its face, in Pt, Co at 1.9 Å", "TiAlN₂'s indices are on its ordered cell's axes, and its (001) is the (100) face of its parent rock salt", "the potential has no spin, and was given Ni in place of Co", "in the search, ferromagnetic CoPt kept its bulk's structure throughout"], "other_endings": ["in the same DFT with TiAlN₂ ending in TiN, AlN at 2.1 Å, which ranks 0.13 J/m² behind: contact potential +3.56 eV and work of separation 3.41 J/m², with a bare work function of 1.66 eV for TiAlN₂ and Pt–Ti nearest across (its joined cell's furthest atom, of Ti, moved 0.40 Å)", "in the same DFT with TiAlN₂ ending in TiN, AlN at 2.1 Å and CoPt ending in Co, Pt at 1.9 Å, which ranks 0.60 J/m² behind: contact potential +2.89 eV and work of separation 2.98 J/m², with a bare work function of 1.66 eV for TiAlN₂, a bare work function of 4.55 eV for CoPt and Co–N nearest across (its joined cell's furthest atom, of N, moved 0.29 Å)", "another pair of endings ties with the first, in this ranking or in the potential's alone, so its values could have come first"], "bonding": "shortest distance across 2.50 Å (Pt–Al, the film's atom first); contacts within 1.17 times their covalent radii and 0.7 Å of both atoms' shortest: Pt–Al 32.2 per nm² at 2.50–2.96 Å", "structure": {"cell_A": [[5.847, 0.0, 0.0], [0.0, 5.847, 0.0], [0.0, 0.0, 40.32]], "symbols": "Ti N Al N Ti N Al N Ti N Al N Ti N Al N Ti N Al N Ti N Al N Ti N Al N Ti N Al N Ti N Al N Ti N Al N Ti N Al N Ti N Al N Co Pt Co Pt Co Pt Co Pt Co Pt Co Pt Co Pt Co Pt Co Pt Co Pt Co Pt Co Pt Co Pt Co Pt Co Pt Co Pt Co Pt Co Pt Co Pt Co Pt", "substrate_atoms": 48, "positions_from_the_learned_potential_A": [[1.46, 1.46, 6.91], [5.84, 5.85, 6.86], [0.0, 0.0, 8.92], [1.46, 1.46, 8.92], [1.46, 1.46, 11.0], [0.0, 0.0, 11.0], [5.84, 0.02, 13.13], [1.46, 1.46, 13.06], [1.47, 1.48, 15.5], [5.84, 5.83, 15.05], [1.42, 0.32, 18.03], [2.92, 1.41, 17.26], [1.46, 4.38, 6.91], [5.84, 2.92, 6.86], [0.0, 2.92, 8.92], [1.46, 4.39, 8.92], [1.46, 4.39, 11.0], [0.0, 2.92, 11.0], [5.84, 2.91, 13.14], [1.46, 4.38, 13.02], [1.46, 4.4, 15.33], [5.85, 2.94, 15.06], [0.0, 3.3, 18.04], [1.46, 4.33, 17.29], [4.38, 1.46, 6.91], [2.92, 5.85, 6.86], [2.92, 0.0, 8.92], [4.38, 1.46, 8.92], [4.39, 1.46, 11.0], [2.92, 0.0, 11.0], [2.93, 0.02, 13.13], [4.39, 1.46, 13.04], [4.39, 1.47, 15.58], [2.93, 5.83, 15.05], [4.37, 0.31, 18.18], [5.83, 1.41, 17.27], [4.38, 4.38, 6.91], [2.92, 2.92, 6.86], [2.92, 2.92, 8.92], [4.38, 4.39, 8.92], [4.39, 4.39, 11.0], [2.92, 2.92, 11.0], [2.93, 2.91, 13.14], [4.39, 4.38, 13.02], [4.39, 4.39, 15.34], [2.93, 2.94, 15.06], [2.89, 3.26, 17.95], [4.39, 4.32, 17.32], [2.02, 4.76, 33.46], [1.44, 3.01, 31.56], [2.02, 4.76, 29.66], [1.44, 3.01, 27.76], [2.02, 4.76, 25.86], [1.44, 3.01, 23.96], [2.02, 4.76, 22.06], [1.44, 3.01, 20.16], [3.19, 2.42, 33.46], [2.61, 0.67, 31.56], [3.19, 2.42, 29.66], [2.61, 0.67, 27.76], [3.19, 2.42, 25.86], [2.61, 0.67, 23.96], [3.19, 2.42, 22.06], [2.61, 0.67, 20.16], [5.53, 3.59, 33.46], [4.95, 1.84, 31.56], [5.53, 3.59, 29.66], [4.95, 1.84, 27.76], [5.53, 3.59, 25.86], [4.95, 1.84, 23.96], [5.53, 3.59, 22.06], [4.95, 1.84, 20.16], [0.85, 1.25, 33.46], [0.27, 5.34, 31.56], [0.85, 1.25, 29.66], [0.27, 5.34, 27.76], [0.85, 1.25, 25.86], [0.27, 5.34, 23.96], [0.85, 1.25, 22.06], [0.27, 5.34, 20.16], [4.36, 0.08, 33.46], [3.78, 4.18, 31.56], [4.36, 0.08, 29.66], [3.78, 4.18, 27.76], [4.36, 0.08, 25.86], [3.78, 4.18, 23.96], [4.36, 0.08, 22.06], [3.78, 4.18, 20.16]], "relaxed_positions_A": [[1.46, 1.46, 6.91], [5.84, 5.85, 6.86], [0.0, 0.0, 8.92], [1.46, 1.46, 8.92], [1.46, 1.46, 11.0], [0.0, 0.0, 11.0], [5.84, 0.02, 13.14], [1.46, 1.46, 13.06], [1.47, 1.48, 15.55], [5.84, 5.84, 15.05], [1.42, 0.31, 18.06], [2.92, 1.41, 17.25], [1.46, 4.38, 6.91], [5.84, 2.92, 6.86], [0.0, 2.92, 8.92], [1.46, 4.39, 8.92], [1.46, 4.39, 11.0], [0.0, 2.92, 11.0], [5.84, 2.91, 13.15], [1.46, 4.38, 13.02], [1.46, 4.4, 15.37], [5.84, 2.94, 15.06], [0.01, 3.3, 18.06], [1.46, 4.34, 17.27], [4.38, 1.46, 6.91], [2.92, 5.85, 6.86], [2.92, 0.0, 8.92], [4.38, 1.46, 8.92], [4.39, 1.46, 11.0], [2.92, 0.0, 11.0], [2.93, 0.01, 13.15], [4.39, 1.46, 13.04], [4.4, 1.46, 15.61], [2.93, 5.83, 15.06], [4.38, 0.31, 18.2], [5.84, 1.41, 17.25], [4.38, 4.38, 6.91], [2.92, 2.92, 6.86], [2.92, 2.92, 8.92], [4.38, 4.39, 8.92], [4.39, 4.39, 11.0], [2.92, 2.92, 11.0], [2.93, 2.91, 13.15], [4.39, 4.38, 13.02], [4.38, 4.39, 15.39], [2.93, 2.94, 15.06], [2.89, 3.26, 17.99], [4.38, 4.31, 17.33], [2.03, 4.76, 33.46], [1.44, 3.01, 31.56], [2.03, 4.76, 29.66], [1.44, 3.01, 27.76], [2.03, 4.76, 25.86], [1.44, 3.01, 23.97], [2.01, 4.76, 22.06], [1.43, 2.99, 20.19], [3.19, 2.42, 33.46], [2.61, 0.67, 31.56], [3.19, 2.42, 29.66], [2.61, 0.67, 27.76], [3.19, 2.42, 25.86], [2.61, 0.67, 23.96], [3.2, 2.42, 22.07], [2.61, 0.65, 20.23], [5.53, 3.59, 33.46], [4.95, 1.84, 31.56], [5.53, 3.59, 29.66], [4.95, 1.84, 27.76], [5.53, 3.59, 25.86], [4.95, 1.84, 23.97], [5.54, 3.59, 22.08], [4.93, 1.85, 20.21], [0.86, 1.25, 33.46], [0.27, 5.35, 31.56], [0.86, 1.25, 29.66], [0.27, 5.35, 27.76], [0.86, 1.25, 25.86], [0.27, 5.35, 23.97], [0.84, 1.26, 22.07], [0.24, 5.35, 20.18], [4.36, 0.08, 33.46], [3.78, 4.18, 31.56], [4.36, 0.08, 29.66], [3.78, 4.18, 27.76], [4.36, 0.08, 25.86], [3.78, 4.18, 23.97], [4.37, 0.09, 22.09], [3.76, 4.17, 20.25]], "largest_force_eV_per_A": 0.054}, "notes_on_the_results": {"warnings": ["The joined cell has rearranged, moving an atom of Al in TiAlN₂ by 1.7 Å, and another search could end elsewhere."]}, "run_times": ["structure search with the learned potential PET-MAD and D3 (88 atoms): 159 s on 16 vCPUs (AMD EPYC).", "r²SCAN+rVV10 relaxation of a slab in our DFT code, 5 runs (48 to 88 atoms): 39 to 3,356 s each on 16 vCPUs (AMD EPYC, Intel Xeon).", "r²SCAN+rVV10 single point of a slab in our DFT code, 7 runs (40 to 88 atoms): 34 to 2,916 s each on 16 vCPUs (Intel Xeon).", "r²SCAN+rVV10 relaxation of a slab in our DFT code, 2 runs (40 atoms): 269 to 552 s each on 16 vCPUs (AMD EPYC, Intel Xeon)."]}